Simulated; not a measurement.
{"formula": "CaAu5Ge2", "space_group": "Immm", "property": "orbital make-up of the electronic states", "method": {"name": "r²SCAN, with Löwdin's projections of the states", "program": "our DFT code", "known_error": "In our tests on 61 crystals, our DFT code and VASP agreed within 0.05 eV on a centre and 1 point on a share nine times in ten, but another choice of orbitals often changes a share by 10 to 60% of itself, and typically moves a centre by 0.1 eV, or by 0.3 for an early metal's d and 0.7 for a metal's p."}, "notes": ["Our DFT code projects the states on free atoms' orbitals, made orthogonal by Löwdin's method, and our own script averages over energy, so counts and shares are approximate.", "A shell's centre is the mean energy of the middle 80% of its filled states, over all its element's atoms, and its marks are the means around their 10% and 90% points. Its count includes its share of the bonds, so a formally empty shell has one too.", "Energies are from the Fermi level, and states are counted down to −12 eV, or −17 for Ge 4s and Ge 4p. A shell may have gaps between its marks, so its centre is a mean and needn't be a level. Weight in a distant band can pull a mark far out, and the centre too.", "Densities of states are of both spins, and are converged to about 5%, except beside narrow peaks and in dips. Those at the Fermi level are averaged over about 0.1 eV, so beside a steep edge they take in its tail.", "The rest of the states lies in shells that aren't named, such as most elements' outer s, or in no orbital, as between the atoms. Most metals' empty p shells aren't projected on, so their neighbours' counts and shares take in part of that weight.", "The empty d shell of Ca is projected on for the shares, and not for the counts.", "The d shell of Ca is wide enough to take in part of the neighbours' states, so its weight at the Fermi level can be too high.", "These states are calculated without spin–orbit coupling, which would split Au 5d."], "structure": {"cell": {"a": 4.275, "b": 7.26, "c": 10.308}, "sites": [["Ca", "2a", 0, 0, 0], ["Au", "2d", 0.5, 0, 0.5], ["Au", "8l", 0, 0.2012, 0.3628], ["Ge", "4j", 0.5, 0, 0.2514]], "relaxed_in": "r²SCAN", "starting_structure": "a calculated one from the Alexandria database"}, "values": {"filled_shells": {"Au 5d": {"electrons_per_atom": 9.7, "centre_eV": -4.74, "lower_mark_eV": -6.4, "upper_mark_eV": -3.0}, "Ge 4s": {"electrons_per_atom": 1.6, "centre_eV": -8.97, "lower_mark_eV": -10.9, "upper_mark_eV": -2.2}, "Ge 4p": {"electrons_per_atom": 3.2, "centre_eV": -3.76, "lower_mark_eV": -6.9, "upper_mark_eV": -0.6}}, "states_at_the_fermi_level_per_eV_per_atom": 0.29, "mean_states_per_eV_per_atom_in_ranges_from_the_fermi_level": {"−1.5 to 0 eV": 0.39, "−0.3 to 0 eV": 0.3, "0 to 0.3 eV": 0.29, "0 to 1.5 eV": 0.29}, "shares_at_the_fermi_level_percent": {"Ge 4p": 37, "Au 5d": 20, "Ca 3d": 10, "Ge 4s": 5, "the rest": 28}, "states_at_the_fermi_level_per_eV_per_atom_of_its_element": {"Ca 3d": 0.24, "Au 5d": 0.091, "Ge 4s": 0.061, "Ge 4p": 0.43}}, "ground_state": {"method": "r²SCAN", "program": "our DFT code", "energy_above_hull_meV_per_atom": 66, "magnetic_order": "none"}, "notes_on_the_results": {"notes": ["Within 1.5 eV of the Fermi level the density of states, per eV and atom and averaged over about 0.1 eV, is highest (0.48) at −0.85 eV. Within 1.5 eV of the Fermi level it is lowest (0.25) at +1.25 eV."]}, "run_times": {"this_property": ["Our DFT code, r²SCAN single point with density of states, 2 runs (8 atoms, 10×10×10 k-mesh, 18×18×18 k-mesh for the density of states): 36 to 48 s each on 16 vCPUs (AMD EPYC).", "Of these, the runs added for the analysis of the shells (methods run: r²SCAN) used 13 vCPU-minutes.", "Of these, the runs added for the analysis of the Fermi level (methods run: r²SCAN) used 9.6 vCPU-minutes.", "A calculation may also rest on runs that weren't added for it."]}}